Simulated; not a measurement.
{"formula": "Ba5Sb2O2", "space_group": "C2/m", "property": "spin–orbit splittings at the band edges", "method": {"name": "r²SCAN with spin–orbit coupling", "program": "dft", "known_error": "In our tests on 11 semiconductors with no atom heavier than tellurium, r²SCAN's split-off energies were typically 5% under the measured ones (in Carrier and Wei, arXiv:cond-mat/0403409), while its gaps are usually too narrow, and its spin splittings have had only one test against measurement (Sakano et al., arXiv:1205.3005)."}, "notes": ["The bands, and so the gap, were made self-consistent with spin–orbit coupling, with no atom moved.", "The crystal has an inversion, which with time reversal keeps every level twofold, so no band's spins are split.", "Coordinates of k are in the reciprocal axes of the conventional cell.", "The remaining notes are on the crystal's structure and ground state.", "The gap in r²SCAN+rVV10 is typically 20 to 30% too narrow, by our tests."], "caution": "The crystal's structure or ground state is in some doubt; see the notes after the results.", "values": {"r²SCAN_gap_without_the_coupling_eV": 1.33, "r²SCAN_gap_with_the_coupling_eV": 1.29, "valence_top_at": "near k = (0, 0.46, 0)", "conduction_bottom_at": "near k = (1, 0.17, 0)", "valence_spin_splitting_meV": 0, "valence_spin_splitting_coefficient_α_eV_Å": 0, "conduction_spin_splitting_meV": 0, "conduction_spin_splitting_coefficient_α_eV_Å": 0}, "structure": {"cell": {"a": 14.133, "b": 5.565, "c": 7.988, "beta": 106.33}, "sites": [["Ba", "2a", 0, 0, 0], ["Ba", "4i", 0.145, 0, 0.5697], ["Ba", "4i", 0.3307, 0, 0.1038], ["Sb", "4i", 0.3993, 0, 0.7032], ["O", "4i", 0.1601, 0, 0.8885]], "relaxed_in": "r²SCAN+rVV10", "starting_structure": "a calculated one from the Alexandria database"}, "ground_state": {"method": "r²SCAN+rVV10", "program": "dft", "energy_above_hull_meV_per_atom": 95, "magnetic_order": "none"}, "notes_on_the_results": {"notes": ["Without the coupling, neither edge is a threefold level that lies clear of the other bands, so no split-off energy is given.", "The remaining notes are on the crystal's structure and ground state.", "Another structure of this formula, one from Alexandria in space group P4/mmm, lies 53 meV per atom below the crystal."]}, "run_times": {"this_property": ["r²SCAN single point, 2 runs (9 atoms): 9 s (36 k-points) and 15 s (120 k-points) on 4 vCPUs (AMD EPYC).", "r²SCAN single point with band energies (9 atoms, 36 k-points, bands at 79 k-points): 9 s on 16 vCPUs (AMD EPYC).", "r²SCAN single point with band energies, 2 runs (9 atoms, 36 k-points): 12 s (bands at 37 k-points) and 15 s (bands at 15 k-points) on 4 vCPUs (AMD EPYC).", "r²SCAN+SOC single point with band energies (9 atoms, 36 k-points, with a search for the band edges over many further k-points): 18 s on 16 vCPUs (AMD EPYC).", "Together these used 11 vCPU-minutes."]}}